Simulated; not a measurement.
{"formula": "Hf7ZrO16", "space_group": "P-1", "property": "point defect", "of": {"defect": "Al on Zr's site"}, "method": {"name": "DD-RSH-CAM supercell at one k-point, with the atoms held where r²SCAN left them after a search in PBEsol, and corrected for its size", "program": "VASP 6.6.1, with our DFT code for the band gap and the permittivities, and pydefect 0.10.1 for the correction", "known_error": "Four deep acceptors' levels were 0.4 to 1.2 eV deeper than measured."}, "notes": ["Charges from +1 to −1 were calculated, in a supercell of 96 atoms whose images lie 10.2 Å apart. There, at one mean-value k-point, away from Γ, VASP relaxed nine defect structures with PBEsol, and then, with r²SCAN, the best at each charge that the defect held. A relaxation stops, often at its first step in the second functional, once it is predicted to gain under 4 meV more in the first or 8 meV in the second, and that gain is counted. One that runs out of steps may have up to 50 meV left. The size correction (after Kumagai and Oba) uses a static permittivity of 15 to 20 by axis.", "VASP then ran DD-RSH-CAM on four of the defect's structures and on the perfect cell, with the atoms held. Those are the states that were stable in r²SCAN or might become so, and the hybrid hasn't tested any other charge. The valence-band top is the perfect cell's highest level, moved by r²SCAN's step from its k-point to the true top, and the gap of 6.7 eV is DD-RSH-CAM's by our DFT code. These values leave out spin–orbit coupling, which hardly changes the ground state's gap. DD-RSH-CAM's share of exact exchange falls from 100% at short range to 22% at long range, which is the inverse of the crystal's electronic permittivity, and is half way between at 0.3 Å. Where a band edge is made of d levels whose shell isn't full, DD-RSH-CAM's gap can be far too wide: by 1 to 3 eV in the monoxides from MnO to NiO (Liu et al., 2020, J. Phys.: Condens. Matter 32, 015502). In our tests it is 0.7 eV too wide in TiO₂, whose shell is empty, and in LiCoO₂, whose cobalt has no moment, it is 6.5 eV where HSE06 gives 4.2.", "This Al has no valence electron left to give once the defect's charge is −1, so at +1 the further holes are on the host's atoms. Only the nearest neighbours are listed, so longer bonds may be left out.", "The remaining notes are on the crystal's structure and ground state.", "The gap in r²SCAN is typically 20 to 30% too narrow, by our tests."], "caution": "Some of these results are doubtful; see the notes after them.", "structure": {"cell": {"a": 8.501, "b": 8.502, "c": 9.49, "alpha": 110.88, "beta": 108.04, "gamma": 104.81}, "sites": [["Hf", "2i", 0.1248, 0.1172, 0.284], ["Hf", "2i", 0.1249, 0.6171, 0.784], ["Hf", "2i", 0.1667, 0.4087, 0.0337], ["Hf", "2i", 0.166, 0.9085, 0.5341], ["Hf", "2i", 0.3331, 0.091, 0.9659], ["Hf", "2i", 0.3327, 0.59, 0.4655], ["Hf", "2i", 0.375, 0.3833, 0.7161], ["Zr", "2i", 0.3758, 0.8832, 0.2169], ["O", "2i", 0.0886, 0.1317, 0.887], ["O", "2i", 0.0887, 0.6315, 0.387], ["O", "2i", 0.1094, 0.6458, 0.0139], ["O", "2i", 0.1103, 0.1475, 0.5154], ["O", "2i", 0.1317, 0.345, 0.2349], ["O", "2i", 0.1318, 0.8452, 0.7348], ["O", "2i", 0.2442, 0.9525, 0.3635], ["O", "2i", 0.2447, 0.4518, 0.8629], ["O", "2i", 0.2551, 0.0494, 0.1371], ["O", "2i", 0.2552, 0.5479, 0.637], ["O", "2i", 0.3667, 0.1546, 0.7648], ["O", "2i", 0.3678, 0.6529, 0.2649], ["O", "2i", 0.3896, 0.3528, 0.4847], ["O", "2i", 0.3895, 0.8528, 0.9837], ["O", "2i", 0.4098, 0.8668, 0.612], ["O", "2i", 0.4113, 0.368, 0.1122]], "relaxed_in": "r²SCAN", "starting_structure": "an ordered model of a disordered alloy, made by putting other elements into a structure from the Materials Project or the Crystallography Open Database and relaxing it with the learned potential PET-OMat"}, "values": {"host_band_gap_eV": 6.7, "stable_charges": [1, 0, -1], "transition_levels": [{"charges": "+1/0", "above_valence_band_eV": 1.59, "below_conduction_band_eV": 5.11}, {"charges": "0/-1", "above_valence_band_eV": 1.83, "below_conduction_band_eV": 4.87}]}, "ground_state": {"method": "r²SCAN", "program": "our DFT code", "energy_above_hull_meV_per_atom": 0, "magnetic_order": "none"}, "notes_on_the_results": {"notes": ["As the Fermi level rises through the gap, the defect's charge goes from +1 to 0, then −1. (+1/0) lies 1.59 eV above the valence-band top and 5.11 eV below the conduction-band bottom. (0/−1) lies 1.83 eV above the valence-band top and 4.87 eV below the conduction-band bottom.", "Counting from the valence-band top, the study from r²SCAN's energies, in HSE06's gap of 5.6 eV, has (+1/0) unsettled at 0.51 eV; (0/−1) at 1.13 eV. That puts (0/−1) 4.45 eV below HSE06's conduction-band bottom. That study's energy at a charge of 0 isn't plain r²SCAN's, whose self-interaction tends to spread a carrier. The trapped hole's energy is taken from its orbital, as calculated in the same structure without that carrier.", "At a charge of −1, it has 6 O at 1.87 to 2.21 Å, where Zr had 7 O at 2.05 to 2.26 Å (of which 1 O is now 2.79 Å away). At a charge of 0, with one unpaired electron and 81% of the atoms' spin on one O, it has 6 O at 1.86 to 2.05 Å, where Zr had 7 O at 2.05 to 2.26 Å (of which 1 O is now 2.89 Å away), and lies 0.3 Å off the site. At a charge of +1, it has 6 O at 1.87 to 2.26 Å, where Zr had 7 O at 2.05 to 2.26 Å (of which 1 O is now 2.61 Å away), and lies 0.4 Å off the site, and one O atom has moved 0.8 Å off its site, and two O have formed a bond of 1.53 Å.", "At a charge of +1, DD-RSH-CAM leaves a force of 1.6 eV/Å, net of any in the perfect cell, on an atom, so that state might gain up to some tenths of an eV by relaxing. With self-interaction taken out, the study in r²SCAN traps a hole 1.13 eV from the valence-band top, at a charge of 0. Methods can differ by half an eV or more on such a carrier, even on one structure.", "In the study in r²SCAN, the last hole at a charge of +1 is bound hardly more deeply, if at all, than one that traps itself in the perfect crystal, which gains 0.40 eV with its self-interaction avoided. So it may belong or pass to the host, and that charge may not be stable."]}, "run_times": {"this_property": ["Our DFT code, r²SCAN DFPT permittivity and Born charges with their ground state (48 atoms, 3×3×3 k-mesh, further k-points of its own for the field's response): 84 s on 16 vCPUs (AMD EPYC).", "Our DFT code, RPA@r²SCAN dielectric matrix at one q-point with its ground state (48 atoms, 1 k-point, 2,316 empty bands, 100 eV screening cutoff): 1.8 min on 16 vCPUs (AMD EPYC).", "Our DFT code, DD-RSH-CAM single point (48 atoms, 12 k-points): 12 min on 16 vCPUs (AMD EPYC).", "Our DFT code, DD-RSH-CAM's screened stand-in single point with band energies (48 atoms, 12 k-points, bands at 3 k-points): 7.9 min on 32 vCPUs (AMD EPYC).", "Our DFT code, r²SCAN single point (48 atoms, 3×3×3 k-mesh): 46 s on 4 vCPUs (Intel Xeon 6975P-C).", "Our DFT code, HSE06 single point with band energies (48 atoms, 12 k-points, bands at 3 k-points): 4.9 min on 32 vCPUs (AMD EPYC).", "Our DFT code, r²SCAN single point with band energies (48 atoms, 36 k-points, bands at 4 k-points): 65 s on 4 vCPUs (Intel Xeon 6975P-C).", "Our DFT code, r²SCAN DFPT Γ-point phonons, permittivity and Born charges with their ground state (48 atoms, 3×3×3 k-mesh, further k-points of its own for the field's response): 13 s on one H100 GPU.", "pydefect, finite-size charge corrections, 20 runs: 2 to 3 s each on 4 vCPUs, summing to 47 s.", "Its runs, timed or not, include those on the perfect crystal, and the semilocal search for the defect's structures."]}}